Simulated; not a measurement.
{"formula": "Rb2K2OCl2", "space_group": "I4/mmm", "property": "refractive index and optical absorption", "method": {"name": "r²SCAN+rVV10 by independent particles, moved to HSE06's gap, without excitons, local fields, phonons or spin–orbit coupling", "program": "dft", "known_error": "In our tests on 54 crystals with direct gaps over 1.2 eV, it missed the refractive index measured below the gap by 3% on average, while Abbe numbers were about a quarter too high, and absorption near the edge was often only half the measured."}, "notes": ["The onsets share the error of HSE06's gap. In our tests on 150 semiconductors to which it gave 1 to 4 eV, HSE06 missed the measured gap by 0.3 eV on average, and was up to about 1 eV too narrow in ionic ones.", "The remaining notes are on the crystal's structure and ground state.", "The gap in r²SCAN+rVV10 is typically 20 to 30% too narrow, by our tests."], "structure": {"cell": {"a": 5.051, "c": 16.506}, "sites": [["Rb", "4e", 0, 0, 0.1604], ["K", "4c", 0, 0.5, 0], ["O", "2a", 0, 0, 0], ["Cl", "4e", 0, 0, 0.3628]], "relaxed_in": "r²SCAN+rVV10", "starting_structure": "a calculated one, made by putting other elements into a structure from the Materials Project or the Crystallography Open Database and relaxing it with the learned potential PET-OMat"}, "values": {"refractive_index_at_long_wavelengths": 1.58, "electronic_permittivity": 2.49, "refractive_index_at_589_nm": 1.63, "refractive_index_at_589_nm_by_polarisation": {"across c": 1.61, "along c": 1.67}, "birefringence_at_long_wavelengths": 0.055, "birefringence_at_589_nm": 0.057, "abbe_number": null, "onset_of_direct_absorption_at_1_per_μm_eV": 2.59, "onset_above_band_gap_eV": 0.46, "onset_of_direct_absorption_at_10_per_μm_eV": 5.94, "direct_absorption_at_589_nm_per_μm": 0, "efficiency_of_an_ideal_solar_cell_0.5_μm_thick_by_direct_absorption_percent": 11.7}, "ground_state": {"method": "r²SCAN+rVV10", "program": "dft", "energy_above_hull_meV_per_atom": 23, "magnetic_order": "none"}, "notes_on_the_results": {"notes": ["Every transition is moved up by 0.97 eV, which makes the least direct gap 2.13 eV, as in HSE06. That is also its band gap.", "The transition across r²SCAN+rVV10's least direct gap, at Γ, is weak: its Kane energy 2|p|²/m is 0.13 eV, as a mean over polarisations (0.20 across c and 0.00 along c). That is summed over the 2 transitions within about 0.03 eV of the lowest. No transition at that point up to 3.0 eV higher has a mean Kane energy of 1 eV.", "Direct absorption that is under 1 per μm, but can still matter in a thick piece, begins at the least direct gap of 2.13 eV.", "Some polarisation reaches 1 per μm at 2.58 eV, and at 3.68 eV all of them do, a spread of 1.11 eV. By axis, it is first reached at 3.68 eV across c and 2.58 eV along c.", "Up to 9 eV, the mean ε₂, smoothed by 0.1 eV, has a peak of 2.7 at 8.5 eV.", "The mean index rises by 0.0368 from 656 to 486 nm, for an Abbe number of 17.2, which doesn't count, since the crystal absorbs at or near those wavelengths.", "Sunlight (AM1.5G) offers 11.9 mA/cm² above the band gap of 2.13 eV, of which a film 500 nm thick on a mirror, with no reflection at its front, absorbs 7.0. With only the radiative loss of a perfect absorber with that gap, a film's efficiency would be 11.7%."]}, "run_times": {"this_property": ["HSE06 single point with band energies (7 atoms, 64 k-points, bands at 1 k-point): 16 s on 16 vCPUs (AMD EPYC).", "r²SCAN+rVV10 single point with independent-particle optics (7 atoms, 72 k-points, 66 bands, k·p interpolation between the k-points): 27 s on 4 vCPUs (Intel Xeon).", "r²SCAN+rVV10 single point with independent-particle optics (7 atoms, 72 k-points, 1 k-point for the optics, 12 empty bands): 18 s on 4 vCPUs (Intel Xeon).", "Together these used 7.3 vCPU-minutes."]}}